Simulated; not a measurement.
{"formula": "Pb3ZrTi2O9", "space_group": "Pmm2", "property": "point defect", "of": {"defect": "interstitial H"}, "method": {"name": "r²SCAN supercell at one k-point, searched from several starting structures in PBEsol, corrected for its size, and set against HSE06's band edges", "program": "VASP 6.6.1, with our DFT code for the band edges and the permittivity, and pydefect 0.10.1 for the correction", "known_error": "Hydrogen's levels were 0.07 eV from measured ones on average in eight semiconductors, though in wide gaps it came out deep where a shallow state is also seen; formation energies were 0.5 eV off for Schottky and Frenkel pairs, nearly all in halides, and a like calculation of neutral oxygen vacancies was 0.8 eV off."}, "notes": ["Charges from +1 to −1 were calculated, in a supercell of 90 atoms whose images lie 9.6 Å apart. There, at one mean-value k-point, away from Γ, VASP relaxed twelve defect structures with PBEsol, and then, with r²SCAN, the best at each charge that the defect held. A relaxation stops, often at its first step in the second functional, once it is predicted to gain under 4 meV more in the first or 8 meV in the second, and that gain is counted. One that runs out of steps may have up to 50 meV left. The size correction (after Kumagai and Oba) uses a static permittivity of 18 to 131 by axis.", "Only its likeliest places were calculated, so a lower one may have been missed. Only the nearest neighbours are listed, so longer bonds may be left out. In such a compound of Pb and Ti, HSE06's gap may be too wide as well as too narrow, and the levels' depths err with it. The edges' error also passes into the formation energies of charged states, and of those with a shallow or localised carrier.", "The remaining notes are on the crystal's structure and ground state.", "The gap in r²SCAN is typically 20 to 30% too narrow, by our tests."], "caution": "Some of these results are doubtful; see the notes after them.", "structure": {"cell": {"a": 3.965, "b": 11.792, "c": 4.367}, "sites": [["Pb", "1a", 0, 0, 0], ["Pb", "2g", 0, 0.3251, 0.0011], ["Zr", "1d", 0.5, 0.5, 0.5586], ["Ti", "2h", 0.5, 0.1622, 0.5511], ["O", "1b", 0, 0.5, 0.6613], ["O", "1c", 0.5, 0, 0.6529], ["O", "1d", 0.5, 0.5, 0.1114], ["O", "2g", 0, 0.1625, 0.6438], ["O", "2h", 0.5, 0.163, 0.1517], ["O", "2h", 0.5, 0.3231, 0.6486]], "relaxed_in": "r²SCAN", "starting_structure": "a calculated one from the Materials Project"}, "values": {"host_band_gap_eV": 3.39, "stable_charges": [1, -1], "transition_levels": [{"charges": "+1/-1", "above_valence_band_eV": 2.72, "below_conduction_band_eV": 0.66}], "formation_energy_with_fermi_level_at_valence_band_top_eV": {"+1": -1.17, "-1": 4.28}, "formation_energy_with_fermi_level_in_mid_gap_eV": 0.52, "growth_for_these_energies": {"favours_the_defect": "most", "chemical_potentials_from_elements_at_0_K_eV": {"H": -0.71}, "in_equilibrium_with": ["H₂ gas at 1000 K and 1 bar"]}}, "ground_state": {"method": "r²SCAN", "program": "our DFT code", "energy_above_hull_meV_per_atom": 23, "magnetic_order": "none"}, "notes_on_the_results": {"notes": ["Aligned by the mean electrostatic potential, HSE06's valence-band top lies 0.39 eV below r²SCAN's, and its conduction-band bottom 0.54 eV above r²SCAN's, whose gap is 2.46 eV with the supercell's settings. These values leave out spin–orbit coupling, which narrows the ground state's gap by 0.02 eV. Unless it is said below, a deep level stays put while those edges move, so its depth changes by that edge's shift.", "The level (+1/−1) takes more than one electron at once (negative U), and there the charge 0 lies 0.39 eV higher with its electron self-trapped (and its self-interaction taken out).", "At a charge of +1, it has 1 O at 0.98 Å. At a charge of −1, it has 1 Pb at 2.14 Å, 2 Zr at 2.16 Å and 3 O at 2.17 to 2.34 Å, and one O atom has moved 1.1 Å away from it.", "The following capture's numbers are only for information, and aren't settled, since one of its two states is never stable. At a charge of 0 the defect can capture a hole from the valence-band top, which frees 3.11 eV. The atoms then move, by 1.6 amu^½ Å in mass-weighted distance, and give 0.59 eV to phonons, so the emission peaks at 2.53 eV. Of that relaxation, 0.23 eV is the correction for the cell's size, mostly for the ions' polarisation beyond it. The motion and its forces are only those within the cell. By the forces that set off that motion, the phonons' mean energy is 78 meV, and so the Huang–Rhys factor is 7.6. That makes the band 0.50 eV wide at half its height in the cold, and 0.53 eV at 300 K. The two states' parabolas cross 2.7 eV up, which is the classical barrier to capture without light. Any error in HSE06's gap passes into these energies. This capture is at the level (+1/0), 3.11 eV above the valence-band top and 0.27 eV below the conduction-band bottom. That isn't among the levels above, since the state at a charge of 0 misses being stable by 0.39 eV where it comes nearest. In that state the electron traps itself. 71% of its orbital is on one Ti, with 8% on another Ti nearby. The first Ti's 6 bonds to O, of 1.77 to 2.58 Å, lengthen by between 0.04 and 0.07 Å.", "With the Fermi level at the valence-band top, the formation energy is 1.95 eV at a charge of 0. By these runs that charge is never stable.", "H₂ is taken as no richer than at 1000 K and 1 bar, and all else is at 0 K. Steam and hydrogen's other gaseous compounds are counted only as solids at 0 K, so in a crystal that hydrogen reduces easily the true formation energy is higher. With the Fermi level less than 1.17 eV above the valence-band top its energy is below zero, so it would form until it had pushed the Fermi level back.", "Another form of this crystal is 2 meV per atom lower, so this one may be unstable to a distortion that this supercell can't hold."]}, "run_times": {"this_property": ["Our DFT code, r²SCAN single point (15 atoms, 50 k-points): 11 s on 4 vCPUs (AMD EPYC).", "Our DFT code, HSE06 single point with band energies (15 atoms, 50 k-points, bands at 5 k-points): 1.9 min on 16 vCPUs (AMD EPYC).", "Our DFT code, r²SCAN single point with band energies (15 atoms, 96 k-points, bands at 4 k-points): 15 s on 4 vCPUs (AMD EPYC).", "Our DFT code, r²SCAN DFPT Γ-point phonons, permittivity and Born charges with their ground state (15 atoms, 72 k-points, further k-points of its own for the field's response): 53 s on 16 vCPUs (AMD EPYC).", "Our DFT code, r²SCAN DFPT Γ-point phonons with their ground state (15 atoms, 288 k-points): 2.2 min on 16 vCPUs (AMD EPYC).", "pydefect, finite-size charge corrections, 20 runs: 3 to 5 s each on 4 vCPUs, summing to 70 s.", "Its runs, timed or not, include those on the perfect crystal, and any on an element, but not those behind its hull of competing phases."]}}